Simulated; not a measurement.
{"material": "CoSi₂ on CdZnTe₂(001)", "family": "semiconductors under one contact", "design": {"semiconductor": "CdZnTe2", "face": "(001)", "contact": "CoSi2"}, "name": "CoSi₂ on CdZnTe₂(001)", "semiconductor": "CdZnTe2", "semiconductor_face": "(001)", "contact": "CoSi2", "contact_structure": "fluorite type", "contact_space_group": "Fm-3m", "spin": "none, so any magnetic order is left out", "terminating_element": null, "segregated_element": null, "method": "Periodic cells of alternating semiconductor and contact, each with two interfaces and its own orientation of the contact, which takes the strain. The learned potential PET-MAD chose each cell's endings and arrangement. Our DFT code then relaxed all but the semiconductor's middle in r²SCAN (PAW, 480 eV). A barrier joins r²SCAN's Fermi level to the bulk's HSE06 band edges through the electrostatic potential in that middle, with spin–orbit coupling in the valence edge. It and the interface energy are means of the cell's two interfaces. The interface energy is against the bulk semiconductor and the strained contact, whose strain energy is the learned potential's, at the chemical potentials given, which are in the middle of any range that is left free, and against the pure element for any added atoms. That with no reservoir has each cell at the potentials that favour it least, of those that the two crystals allow with the difference between the two mixed elements held as given. A relaxation has settled once its forces are under 0.12 eV/Å and the next step promises under 0.03 eV, or once they are under 0.35 eV/Å and two steps have gained under 0.03 eV.", "check_against_measurements": {"summary": "The calculated electron barriers were compared with 84 published values, for cleanly laid metals and a few silicides on 16 semiconductors, and their difference between two semiconductors under one contact was 0.42 eV off (root mean square), or 0.38 eV without two partly finished cases. Diamond, SiC, GaN and ZnO were then set aside, as their barriers had been 0.6 to 1.2 eV off in separate checks of changing the contact, and on the other eleven it was 0.30 eV off, against 0.58 eV for predicting none, with barriers that were 0.16 eV too low on average, and nearly 0.4 eV on ZnS, ZnTe and CdTe. The difference between two contacts on one III–V crystal was worse than predicting none, and so was that between two nitrides or other such compounds on Si or Ge. On Ge, counting a later comparison, six of the seven contacts that were calculated under 0.35 eV measure 0.49 to 0.60. The ordered alloys, InAs, GaSb, AlSb, AlP, BP, BAs, BeTe, CdSe, the polar faces of CdS, compound contacts on any of these but Si and Ge, hole barriers, interface energies and the effect of changing the face are unchecked.", "properties": {"electron barrier": {"bar": "missed, with an error in a change of 0.42 eV, against a bar of 0.40 and 1.50 for predicting no change, once two partly finished cases are counted", "least_change_taken_as_resolved": "0.45 eV"}}, "failed": {"a barrier's change between two contacts on one III–V crystal": "an error in a change of 0.22 eV, against a bar of 0.40 and 0.17 for predicting no change", "a barrier's change between two nitrides or other such compounds on Si or Ge": "an error in a change of 0.36 eV, against a bar of 0.40 and 0.26 for predicting no change"}}, "notes": ["with one cell, the barrier is that of the arrangement found, and another search could give a different one", "every interface is clean and at 0 K; the search lets the outer 3 to 4 Å of each crystal mix, which for a reactive metal can take up most or all of the contact, as that may be only 11 Å thick", "the search is short and can miss the lowest arrangement, and the barriers have no image lowering or band bending", "the k-mesh is shifted to leave out the zone's centre, so states at a band's very edge aren't sampled; a negative barrier means that the Fermi level lies in the band, and its size is rough", "VASP supplied the band edges' small steps from the k-mesh to the true extrema, and the spin–orbit shift", "the two mixed elements' chemical potentials differ as the energies of formation of CdTe and ZnTe do, or as nearly as the contact allows", "CdZnTe₂ is an ordered crystal, which stands for the alloy with equal parts", "a parent compound's calculated gap is 0.2 to 0.4 eV too narrow, so this crystal's is probably narrower than the real alloy's"], "caution": "Some of these results are doubtful; see the notes after them.", "electron_barrier_eV": 1.09, "hole_barrier_eV": 0.39, "hse06_band_gap_eV": 1.48, "interface_energy_J_per_m2": 1.34, "interface_energy_with_no_reservoir_J_per_m2": 1.56, "values_are": "means over the cells", "cells_without_a_result": 0, "barrier_standard_error_eV": 0.14, "barrier_standard_error_is": "from the 0.14 eV by which such a contact's cells usually scatter", "chemical_potentials_against_the_elements_eV": {"Cd": -0.56, "Zn": -0.56, "Te": -0.56, "Co": -0.62, "Si": -0.31}, "cells": [{"contact_face": "(111)", "contact_strains_percent": [0.9, -2.9], "area_angstrom2": 59.9, "formula": "Cd13Co25Si50Te27Zn11", "electron_barrier_eV": 1.09, "hole_barrier_eV": 0.39, "interface_energy_J_per_m2": 1.34, "depth_of_the_deepest_atom_whose_bonding_differs_from_the_bulks_angstrom": 3.5, "k_mesh": [4, 4, 1], "largest_force_eV_per_angstrom": 0.059, "relaxation_settled": true, "thickest_mixed_layer_angstrom": 0.0, "contact_atoms": 75, "contact_atoms_over_3.6_angstrom_from_the_semiconductors": 55, "structure_from_the_learned_potential": {"lattice_angstrom": [[4.468, 4.468, 0.0], [-8.936, 4.468, 0.0], [-5.308, -0.146, 42.199]], "species": ["Si", "Si", "Si", "Si", "Si", "Si", "Si", "Si", "Si", "Si", "Co", "Co", "Co", "Co", "Co", "Si", "Si", "Si", "Si", "Si", "Te", "Te", "Te", "Cd", "Cd", "Cd", "Te", "Te", "Te", "Zn", "Zn", "Zn", "Te", "Te", "Te", "Cd", "Cd", "Cd", "Te", "Te", "Te", "Zn", "Zn", "Zn", "Te", "Te", "Te", "Cd", "Cd", "Cd", "Te", "Te", "Te", "Zn", "Zn", "Zn", "Te", "Te", "Te", "Cd", "Cd", "Cd", "Te", "Te", "Te", "Zn", "Cd", "Te", "Te", "Zn", "Te", "Si", "Si", "Si", "Si", "Si", "Co", "Co", "Co", "Co", "Co", "Si", "Si", "Si", "Si", "Si", "Si", "Si", "Si", "Si", "Si", "Co", "Co", "Co", "Co", "Co", "Si", "Si", "Si", "Si", "Si", "Si", "Si", "Si", "Si", "Si", "Co", "Co", "Co", "Co", "Co", "Si", "Si", "Si", "Si", "Si", "Si", "Si", "Si", "Si", "Si", "Co", "Co", "Co", "Co", "Co"], "cartesian_positions_angstrom": [[1.94, 4.516, -17.148], [-4.32, 6.294, -17.107], [-5.209, 2.722, -17.097], [-7.892, 5.408, -17.086], [-1.629, 3.623, -17.067], [-4.893, 8.37, -15.624], [0.421, 2.999, -15.61], [-5.84, 4.769, -15.608], [-3.125, 2.154, -15.603], [-2.262, 5.666, -15.595], [1.944, 4.506, -14.884], [-4.343, 6.295, -14.749], [-5.198, 2.696, -14.729], [-7.908, 5.41, -14.695], [-1.613, 3.606, -14.657], [-6.389, 6.916, -14.26], [-0.084, 5.125, -14.208], [-1.044, 1.522, -14.2], [-2.81, 7.752, -14.149], [-3.766, 4.245, -14.124], [1.921, 4.476, -12.313], [-2.044, 4.193, -12.186], [-7.534, 4.95, -12.164], [-0.881, 7.071, -12.083], [-4.709, 6.433, -12.075], [-2.087, 2.137, -10.147], [-0.226, 6.716, -9.342], [-4.183, 6.681, -9.378], [0.426, 2.221, -9.22], [-4.504, 4.543, -7.894], [0.009, -0.036, -7.879], [-0.024, 4.373, -7.799], [-6.702, 4.468, -6.376], [2.234, 4.468, -6.376], [-2.234, 4.468, -6.376], [-2.234, 6.702, -4.653], [-6.702, 6.702, -4.653], [-2.234, 2.234, -4.653], [-4.468, 2.234, -2.929], [-4.468, 6.702, -2.929], [0.0, 2.234, -2.929], [-4.468, 4.468, -1.464], [0.0, 0.0, -1.464], [0.0, 4.468, -1.464], [-6.702, 4.468, 0.0], [2.234, 4.468, 0.0], [-2.234, 4.468, 0.0], [-2.234, 6.702, 1.724], [-6.702, 6.702, 1.724], [-2.234, 2.234, 1.724], [-4.468, 2.234, 3.447], [-4.468, 6.702, 3.447], [0.0, 2.234, 3.447], [-4.468, 4.468, 4.912], [0.0, 0.0, 4.912], [0.0, 4.468, 4.912], [-6.702, 4.468, 6.376], [2.234, 4.468, 6.376], [-2.234, 4.468, 6.376], [-2.392, 6.73, 8.138], [-6.591, 6.725, 8.162], [-2.168, 2.267, 8.048], [0.019, 1.846, 9.664], [-0.03, 6.548, 9.736], [-4.436, 6.19, 9.973], [0.075, 4.157, 10.693], [-4.864, 3.001, 12.333], [-1.956, 4.114, 12.417], [-7.253, 5.078, 12.431], [-4.106, 6.797, 12.503], [2.186, 4.606, 12.5], [-2.01, 5.823, 14.342], [-5.522, 4.867, 14.37], [-2.893, 2.129, 14.406], [0.707, 3.086, 14.434], [-4.673, 8.435, 14.463], [-1.375, 3.657, 14.889], [-4.063, 6.395, 14.948], [-7.648, 5.489, 14.952], [-4.926, 2.782, 14.96], [2.201, 4.564, 15.082], [0.087, 5.177, 15.826], [-3.43, 4.315, 15.819], [-0.774, 1.626, 15.838], [-2.533, 7.888, 15.839], [-6.131, 6.945, 15.853], [-1.386, 3.677, 17.289], [-7.639, 5.472, 17.316], [-4.053, 6.369, 17.324], [-4.946, 2.787, 17.322], [2.193, 4.571, 17.357], [-6.123, 6.96, 18.116], [-2.547, 7.884, 18.1], [0.105, 5.18, 18.097], [-0.767, 1.628, 18.098], [-3.436, 4.3, 18.087], [-1.942, 5.817, 18.92], [-2.84, 2.226, 18.909], [-4.619, 8.489, 18.914], [-5.496, 4.907, 18.928], [0.748, 3.122, 18.925], [-6.112, 6.981, 20.423], [-2.542, 7.882, 20.416], [0.132, 5.192, 20.412], [-0.761, 1.627, 20.413], [-3.435, 4.3, 20.408], [0.756, 3.126, 21.212], [-4.609, 8.501, 21.208], [-1.935, 5.811, 21.206], [-2.829, 2.234, 21.208], [-5.496, 4.916, 21.222], [-3.992, 6.437, 22.01], [-4.888, 2.851, 22.011], [2.261, 4.641, 22.01], [-7.56, 5.532, 22.017], [-1.311, 3.744, 22.0], [0.767, 3.123, 23.502], [-4.612, 8.51, 23.502], [-1.921, 5.816, 23.495], [-2.813, 2.247, 23.508], [-5.483, 4.93, 23.518], [-1.288, 3.752, 24.307], [2.255, 4.641, 24.324], [-3.978, 6.462, 24.322], [-4.892, 2.85, 24.327], [-7.558, 5.526, 24.336]]}, "structure_relaxed_in_r2scan": {"lattice_angstrom": [[4.468, 4.468, 0.0], [-8.936, 4.468, 0.0], [-5.364, -0.15, 42.223]], "species": ["Si", "Si", "Si", "Si", "Si", "Si", "Si", "Si", "Si", "Si", "Co", "Co", "Co", "Co", "Co", "Si", "Si", "Si", "Si", "Si", "Te", "Te", "Te", "Cd", "Cd", "Cd", "Te", "Te", "Te", "Zn", "Zn", "Zn", "Te", "Te", "Te", "Cd", "Cd", "Cd", "Te", "Te", "Te", "Zn", "Zn", "Zn", "Te", "Te", "Te", "Cd", "Cd", "Cd", "Te", "Te", "Te", "Zn", "Zn", "Zn", "Te", "Te", "Te", "Cd", "Cd", "Cd", "Te", "Te", "Te", "Zn", "Cd", "Te", "Te", "Zn", "Te", "Si", "Si", "Si", "Si", "Si", "Co", "Co", "Co", "Co", "Co", "Si", "Si", "Si", "Si", "Si", "Si", "Si", "Si", "Si", "Si", "Co", "Co", "Co", "Co", "Co", "Si", "Si", "Si", "Si", "Si", "Si", "Si", "Si", "Si", "Si", "Co", "Co", "Co", "Co", "Co", "Si", "Si", "Si", "Si", "Si", "Si", "Si", "Si", "Si", "Si", "Co", "Co", "Co", "Co", "Co"], "cartesian_positions_angstrom": [[1.956, 4.516, -17.149], [-4.3, 6.294, -17.105], [-5.182, 2.723, -17.092], [-7.877, 5.397, -17.088], [-1.619, 3.626, -17.07], [-4.906, 8.362, -15.662], [0.413, 2.993, -15.631], [-5.843, 4.768, -15.639], [-3.132, 2.144, -15.639], [-2.264, 5.667, -15.626], [1.942, 4.501, -14.883], [-4.339, 6.293, -14.778], [-5.201, 2.704, -14.768], [-7.914, 5.41, -14.71], [-1.618, 3.611, -14.671], [-6.382, 6.913, -14.249], [-0.086, 5.138, -14.191], [-1.051, 1.523, -14.177], [-2.809, 7.749, -14.155], [-3.765, 4.246, -14.129], [1.92, 4.486, -12.292], [-2.058, 4.19, -12.177], [-7.563, 4.941, -12.172], [-0.859, 7.079, -12.103], [-4.717, 6.42, -12.083], [-2.089, 2.113, -10.12], [-0.226, 6.716, -9.334], [-4.182, 6.696, -9.375], [0.434, 2.231, -9.222], [-4.502, 4.551, -7.896], [0.006, -0.015, -7.874], [-0.025, 4.358, -7.78], [-6.702, 4.468, -6.376], [2.234, 4.468, -6.376], [-2.234, 4.468, -6.376], [-2.234, 6.702, -4.653], [-6.702, 6.702, -4.653], [-2.234, 2.234, -4.653], [-4.468, 2.234, -2.929], [-4.468, 6.702, -2.929], [0.0, 2.234, -2.929], [-4.468, 4.468, -1.464], [0.0, 0.0, -1.464], [0.0, 4.468, -1.464], [-6.702, 4.468, 0.0], [2.234, 4.468, 0.0], [-2.234, 4.468, 0.0], [-2.234, 6.702, 1.724], [-6.702, 6.702, 1.724], [-2.234, 2.234, 1.724], [-4.468, 2.234, 3.447], [-4.468, 6.702, 3.447], [0.0, 2.234, 3.447], [-4.468, 4.468, 4.912], [0.0, 0.0, 4.912], [0.0, 4.468, 4.912], [-6.702, 4.468, 6.376], [2.234, 4.468, 6.376], [-2.234, 4.468, 6.376], [-2.392, 6.726, 8.136], [-6.589, 6.725, 8.148], [-2.15, 2.267, 8.03], [0.028, 1.837, 9.659], [-0.012, 6.561, 9.719], [-4.432, 6.183, 9.984], [0.094, 4.163, 10.641], [-4.846, 2.981, 12.345], [-1.921, 4.096, 12.412], [-7.214, 5.081, 12.417], [-4.104, 6.833, 12.496], [2.219, 4.534, 12.483], [-1.997, 5.816, 14.334], [-5.499, 4.864, 14.365], [-2.89, 2.137, 14.397], [0.726, 3.099, 14.4], [-4.654, 8.437, 14.443], [-1.357, 3.662, 14.893], [-4.044, 6.394, 14.961], [-7.628, 5.498, 14.952], [-4.92, 2.781, 14.985], [2.224, 4.579, 15.076], [0.114, 5.18, 15.855], [-3.414, 4.316, 15.834], [-0.744, 1.633, 15.854], [-2.517, 7.892, 15.855], [-6.105, 6.957, 15.87], [-1.379, 3.692, 17.29], [-7.626, 5.47, 17.309], [-4.058, 6.367, 17.301], [-4.948, 2.788, 17.312], [2.202, 4.576, 17.352], [-6.115, 6.966, 18.129], [-2.54, 7.865, 18.112], [0.136, 5.184, 18.121], [-0.747, 1.635, 18.106], [-3.434, 4.304, 18.099], [-1.917, 5.805, 18.914], [-2.816, 2.228, 18.917], [-4.604, 8.488, 18.914], [-5.487, 4.902, 18.92], [0.765, 3.122, 18.931], [-6.132, 6.981, 20.429], [-2.564, 7.881, 20.419], [0.124, 5.189, 20.415], [-0.78, 1.618, 20.41], [-3.448, 4.302, 20.415], [0.736, 3.119, 21.221], [-4.627, 8.497, 21.219], [-1.931, 5.819, 21.212], [-2.836, 2.238, 21.217], [-5.505, 4.911, 21.221], [-3.999, 6.427, 22.01], [-4.889, 2.853, 22.027], [2.247, 4.64, 22.016], [-7.568, 5.528, 22.02], [-1.322, 3.747, 22.011], [0.716, 3.128, 23.52], [-4.654, 8.509, 23.515], [-1.963, 5.816, 23.504], [-2.862, 2.244, 23.517], [-5.53, 4.927, 23.526], [-1.342, 3.75, 24.301], [2.224, 4.634, 24.325], [-4.013, 6.451, 24.315], [-4.932, 2.844, 24.338], [-7.595, 5.536, 24.335]]}}], "notes_on_the_results": {"notes": ["in cell 1 the two interfaces together are rich in the semiconductor's anions, as the search could choose among a face's endings and add atoms; a real contact with fewer to draw on could have another barrier", "the search could add or remove atoms at the chemical potentials given, as if from a reservoir, and the interface energy includes what that gained; had the two crystals been their only source, with pure elements left over or the alloy's proportions shifted, the same cells would give 1.56 J/m², or less if those elements reacted in turn", "along (001) this ordered alloy is a stack of pure planes, and the search tried only three of each face's four endings, so which parent compound's layer meets the contact, and a surplus of up to a plane, may come from that limit or from only a slight preference"]}, "run_times": ["structure search with the learned potential PET-MAD, 2 runs (126 to 149 atoms): 853 to 908 s each on 16 vCPUs (AMD EPYC).", "r²SCAN relaxation in our DFT code (126 atoms): 96 s on 16 vCPUs (Intel Xeon).", "r²SCAN single point in our DFT code (126 atoms): 1,059 s on 16 vCPUs (Intel Xeon)."]}